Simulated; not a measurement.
{"formula": "PbBr2", "space_group": "Pnma", "property": "lattice thermal conductivity", "of": {"temperature_K": 600}, "method": {"name": "the phonons' Boltzmann equation with three-phonon, four-phonon and isotope scattering, and wave-like tunnelling between branches, on forces from r²SCAN+rVV10", "program": "The DFT code, phono3py 4.13 and FourPhonon 1.3, with our own scripts for the force constants", "known_error": "In our tests near 300 K, some in PBEsol, crystals that were too anharmonic for this method or had imaginary modes came out at 0.3 to 4 times the measured value."}, "notes": ["An element's sites are numbered in the order in which the structure lists them.", "Wavevectors q are in the reciprocal axes of the conventional cell.", "The vibrations are calculated without spin–orbit coupling, which can shift them with such heavy atoms.", "The remaining notes are on the crystal's structure and ground state.", "Without spin–orbit coupling, the gap in r²SCAN+rVV10 of a halide of Tl or Pb is typically about 10% too narrow.", "With spin–orbit coupling a gap in r²SCAN+rVV10 is usually too narrow, so it needn't be nearer the real one than the gap without."], "caution": "Some of these results are doubtful; see the notes after them.", "structure": {"cell": {"a": 8.005, "b": 4.725, "c": 9.581}, "sites": [["Pb", "4c", 0.2344, 0.25, 0.0896], ["Br", "4c", 0.0172, 0.25, 0.8384], ["Br", "4c", 0.1419, 0.25, 0.4206]], "relaxed_in": "r²SCAN+rVV10", "starting_structure": "a calculated one from the Materials Project"}, "values": {"conductivity_W_per_m_K": null}, "ground_state": {"method": "r²SCAN+rVV10", "program": "dft", "energy_above_hull_meV_per_atom": 0, "magnetic_order": "none"}, "notes_on_the_results": {"notes": ["The conductivity isn't settled, since in displacements as large as thermal motion's at 600 K the cubic forces are 33.6% of the harmonic ones, and we trust force constants of the lattice at rest only up to 30%. The fitted force constants give no imaginary phonon.", "Its phonons' widths are on average 28.4% of their frequencies, counting none as over 100%, where we trust this perturbation theory only up to 8%. The solution itself came to 0.31 W/(m K), as a mean over directions. That and the figures below may be far off, and count as no values. In our tests, crystals that were too anharmonic mostly came out at 0.4 to 0.9 times their measured conductivities, but CuI at 4 times. The force constants were fitted to the forces in 118 randomly displaced supercells, with Born charges found by perturbation theory with r²SCAN.", "By direction, the solution came to 0.31 W/(m K) along a, 0.37 along b and 0.24 along c.", "The heat capacity is 1.37 MJ/(m³ K). In displacements as large as classical thermal motion's, the cubic forces are 34% of the harmonic ones. The strongest bonds set that figure, which says little of a loosely held atom. Over all the modes, most of which carry little heat, the phonons' widths are on average 28.4% of their frequencies. Four-phonon collisions make 28% of the scattering of those that carry the heat.", "Half of the heat is carried by phonons below 20 cm⁻¹, and nine tenths below 90, in a spectrum that reaches 151. Half is carried by free paths of over 2.4 nm, in modes that hold 1.0% of the heat capacity. Half is carried by phonons that are faster than 1.1 km/s, and half by those that live longer than 1.9 ps. These medians follow whichever modes still carry the heat, so more scattering can raise them.", "By frequency, in steps of 20 cm⁻¹ from zero, the shares of the heat are 50, 23, 10, 6, 4 and 4%, with 3% above 120. By branch, counted from the lowest at each wavevector, the first 6 carry 25, 22, 12, 5, 3 and 2%, and the other 30 together 30%.", "These are the 8 modes with the largest shares of the heat on this mesh of 637 wavevectors, each with its number of equivalent wavevectors, its frequency, speed and lifetime, and their joint share: branch 1 at q = (0, 1/13, 0), ×2, 8 cm⁻¹, 1.4 km/s, 24 ps, 2.9%; branch 2 at q = (0, 0, 1/7), ×2, 7 cm⁻¹, 1.3 km/s, 28 ps, 2.7%; branch 3 at q = (0, 1/13, 0), ×2, 13 cm⁻¹, 2.4 km/s, 7.2 ps, 2.6%; branch 2 at q = (1/7, 1/13, 1/7), ×8, 13 cm⁻¹, 1.5 km/s, 5.6 ps, 2.3%; branch 3 at q = (0, 0, 1/7), ×2, 11 cm⁻¹, 2.2 km/s, 8.2 ps, 2.2%; branch 2 at q = (1/7, 0, 0), ×2, 11 cm⁻¹, 1.7 km/s, 9.0 ps, 1.9%; branch 3 at q = (1/7, 0, 0), ×2, 14 cm⁻¹, 2.3 km/s, 5.1 ps, 1.9%; branch 2 at q = (1/7, 1/13, 0), ×4, 9 cm⁻¹, 1.3 km/s, 9.9 ps, 1.8%. The modes nearest Γ also stand for the longer waves that the mesh misses, so their shares, and those of the lowest frequencies, depend on the mesh. The four-phonon rates are sampled at random, so the lifetime and share of a mode that is scattered mostly that way can be far off.", "It would be 14% higher without four-phonon scattering, the same with one isotope of each element, and the same by relaxation times, which treat every collision as resisting the flow. Tunnelling between modes gives 66% of it, or 0.20 W/(m K), which is left out of the shares of the heat above. Our own correction for the longest sound waves, which phono3py's mesh samples poorly, gives 5% of the conductivity. In grains of 100 nm, whose walls scatter every phonon, it is 0.30 W/(m K), or 97% as much. That includes 0.20 W/(m K) of tunnelling, which was calculated again with the walls' scattering added to the modes' widths. Of the heat in those grains, tunnelling aside, half is carried below 22 cm⁻¹ and nine tenths below 93, and the lowest three branches carry 57%. With tunnelling, the conductivity within such a grain is 0.30 W/(m K) along a, 0.36 along b and 0.24 along c. Tunnelling isn't calculated again for the mean values without four-phonon scattering and with one isotope of each element, but is held at 0.20 W/(m K).", "By the fitted force constants, the lowest optical mode at Γ is 20 cm⁻¹, moving the atoms mostly along a, with 57% of its kinetic energy on Pb and 43% on Br (24% on Br1 and 19% on Br2); and the lowest mode of the waves that double the cell, at q = (0, 0, 1/2), is 13 cm⁻¹, moving the atoms mostly along a, with 56% of its kinetic energy on Pb and 44% on Br (22% on Br1 and 21% on Br2). Under 40 cm⁻¹ the fit can be off by tens of cm⁻¹, and can hide a weak instability. A mode can be low because its atoms are heavy, so these shares needn't show which atom is held most loosely.", "At 600 K its phonons are strongly damped. Heat then also shifts their frequencies, which is left out, and can change the value by a third or more.", "A separate calculation of its harmonic spectrum, by frozen waves, found no imaginary mode at its own wavevectors."]}, "run_times": {"this_property": ["Drawing of randomly displaced supercells: 1 s on 4 vCPUs (Intel Xeon).", "r²SCAN+rVV10 single point, 84 runs: from 5 s (48 atoms, 3 k-points) to 23 s (60 atoms, 4 k-points) on 16 vCPUs, summing to 15 min.", "r²SCAN+rVV10 single point, 38 runs: from 10 s (36 atoms, 3 k-points) to 27 s (48 atoms, 2 k-points) on 4 vCPUs, summing to 12 min.", "r²SCAN DFPT permittivity and Born charges with their ground state (12 atoms, 45 k-points, further k-points of its own for the field's response): 20 s on 16 vCPUs (Intel Xeon).", "phono3py and FourPhonon, phonon Boltzmann transport with three-phonon scattering and randomly sampled four-phonon processes, after a fit of force constants to given forces (12 atoms, 637 three-phonon q-points): 3.4 min on 16 vCPUs (Intel Xeon).", "Together these used 5.8 vCPU-hours."]}}